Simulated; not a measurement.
{"formula": "BaTi2O5", "space_group": "Pnma", "property": "point defect", "of": {"defect": "Cl on O's site", "site": ["O", "4c", 0.0996, 0.25, 0.9246]}, "method": {"name": "HSE06 supercell at one k-point, with the atoms held where r²SCAN left them after a search in PBEsol, and corrected for its size", "program": "VASP 6.6.1, with our DFT code for the band gap and the permittivities, and pydefect 0.10.1 for the correction", "known_error": "Twenty donors' levels were 0.13 eV from measured ones on average, but the eight deeper than 0.1 eV were 0.3 off and the worst 1.2."}, "notes": ["Only the nearest neighbours are listed, so longer bonds may be left out.", "In such a compound of Ti, HSE06's gap may be too wide as well as too narrow, and the levels' depths err with it.", "The remaining notes are on the crystal's structure and ground state.", "In a wide-gap oxide of Ti, V, Nb, Ta, Mo or W, the gap in r²SCAN is typically 0 to 15% below the measured edge of absorption, by our tests."], "caution": "Some of these results are doubtful; see the notes after them.", "values": {"host_band_gap_eV": 4.54, "stable_charges": [1, 0], "further_charges_may_be_stable": true, "transition_levels": [{"charges": "+1/0", "above_valence_band_eV": 3.94, "below_conduction_band_eV": 0.6}]}, "structure": {"cell": {"a": 10.304, "b": 3.919, "c": 10.913}, "sites": [["Ba", "4c", 0.05, 0.25, 0.177], ["Ti", "4c", 0.1468, 0.25, 0.5923], ["Ti", "4c", 0.2662, 0.25, 0.8974], ["O", "4c", 0.0996, 0.25, 0.9246], ["O", "4c", 0.1992, 0.25, 0.417], ["O", "4c", 0.2654, 0.25, 0.7201], ["O", "4c", 0.3258, 0.25, 0.0694], ["O", "4c", 0.4893, 0.25, 0.8508]], "relaxed_in": "r²SCAN", "starting_structure": "a calculated one from the Materials Project"}, "ground_state": {"method": "r²SCAN", "program": "our DFT code", "energy_above_hull_meV_per_atom": 1, "magnetic_order": "none"}, "notes_on_the_results": {"notes": ["Charges from +1 to −1 were calculated, in a supercell of 96 atoms whose images lie 10.3 Å apart. There, at one mean-value k-point, away from Γ, VASP relaxed nine defect structures with PBEsol, and then, with r²SCAN, the best at each charge that the defect held. A relaxation stops, often at its first step in the second functional, once it is predicted to gain under 4 meV more in the first or 8 meV in the second, and that gain is counted. One that runs out of steps may have up to 50 meV left. The size correction (after Kumagai and Oba) uses a static permittivity of 15 to 25 by axis. Of three sites it is on the one that is lowest at a charge of +1, by 1.41 and 1.63 eV in PBEsol. Its other charges were started only there, and on another site its levels may differ. Of the five sites that O has, only three were calculated.", "VASP then ran HSE06 on two of the defect's structures and on the perfect cell, with the atoms held. Those are the states that were stable in r²SCAN or might become so, and the hybrid hasn't tested any other charge. The valence-band top is the perfect cell's highest level, moved by r²SCAN's step from its k-point to the true top, and the gap of 4.5 eV is HSE06's by our DFT code.", "As the Fermi level rises through the gap, the defect's charge goes from +1 to 0. (+1/0) lies 3.94 eV above the valence-band top and 0.60 eV below the conduction-band bottom. No negative state was found to be stable in the gap (but no starting structure put a second electron into the first one's distortion).", "Counting from the valence-band top, the study from r²SCAN's energies, in the same gap, has (+1/0) at 3.94 eV. That study's energy at a charge of 0 isn't plain r²SCAN's, whose self-interaction tends to spread a carrier. The trapped electron's energy is taken from its orbital, as calculated in the same structure without that carrier.", "At a charge of +1, it has 1 Ti at 2.43 Å and 3 Ba at 2.95 Å, where O had 1 Ti at 1.74 Å and 3 Ba at 2.73 to 2.80 Å. At a charge of 0, with one unpaired electron and 75% of the atoms' spin on one Ti, it has 1 Ti at 2.43 Å and 3 Ba at 2.92 to 2.95 Å, where O had 1 Ti at 1.74 Å and 3 Ba at 2.73 to 2.80 Å, and lies 0.3 Å off the site.", "With self-interaction taken out, the study in r²SCAN traps an electron 0.60 eV from the conduction-band bottom, at a charge of 0. Methods can differ by half an eV or more on such a carrier, even on one structure.", "At a charge of −1 the extra electrons spread widely from each of the search's usual starting structures that settled in PBEsol, whose conduction band lies too low. So three distorted starting structures were relaxed again at a k-point where that band lies 0.24 eV higher. None gave a settled structure with those electrons localised in the gap. A DX centre isn't ruled out."]}, "run_times": {"this_property": ["Our DFT code, r²SCAN single point (32 atoms, 24 k-points): 22 s on 4 vCPUs (AMD EPYC).", "Our DFT code, HSE06 single point with band energies (32 atoms, 12 k-points, bands at 1 k-point): 1.8 min on 16 vCPUs (AMD EPYC).", "Our DFT code, r²SCAN single point with band energies (32 atoms, 48 k-points, bands at 4 k-points): 11 s on 16 vCPUs (AMD EPYC).", "Our DFT code, r²SCAN DFPT Γ-point phonons, permittivity and Born charges with their ground state (32 atoms, 24 k-points, further k-points of its own for the field's response): 1.7 min on 16 vCPUs (AMD EPYC).", "pydefect, finite-size charge corrections, 12 runs: 2 to 4 s each on 4 vCPUs (AMD EPYC), summing to 29 s.", "Its runs, timed or not, include those on the perfect crystal, and the semilocal search for the defect's structures."]}}